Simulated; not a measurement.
{"formula": "La2SbSe5", "space_group": "Pbam", "property": "Mössbauer parameters", "of": {"nucleus": "121Sb"}, "method": {"name": "r²SCAN+rVV10", "program": "dft", "known_error": "In our tests its isomer shifts missed 16 measured ones by 0.5 mm/s on average, and its quadrupole couplings missed 83 measured ones of various elements, three of them Sb's, by 10% in the median."}, "notes": ["The parameters are for atoms at rest. Velocities are for the γ ray of 37.13 keV. The coupling is eQVzz, for the ground level's tabulated quadrupole moment Q of −543 mb (Stone, IAEA, INDC(NDS)-0833, 2021).", "The isomer shift is against InSb, from the density at the nucleus by a straight line that is fitted to the measured shifts of 16 sites. In our tests that line put InSb itself at +0.47 mm/s, and not at zero. How well it ranks similar crystals hasn't been tested.", "Spin–orbit coupling is left out, which can move the gradients at and beside Sb. In our tests it moved some heavy elements' by next to nothing, and Bi's in Bi₂Se₃ by over half."], "structure": {"cell": {"a": 8.068, "b": 11.865, "c": 4.3}, "sites": [["La", "4g", 0.0742, 0.3302, 0], ["Sb", "2b", 0, 0, 0.5], ["Se", "2d", 0, 0.5, 0.5], ["Se", "4g", 0.1971, 0.0666, 0], ["Se", "4h", 0.149, 0.7905, 0.5]], "relaxed_in": "r²SCAN+rVV10", "starting_structure": "a calculated one from the Alexandria database"}, "values": {"sites": {"Sb": {"isomer_shift_mm_per_s": -4.79, "quadrupole_coupling_mm_per_s": 0.97, "Vzz_1e21_V_per_m2": -2.21, "asymmetry": 0.63, "Vzz_axis": "at 88° to its shortest bond (to Se)"}}}, "ground_state": {"method": "r²SCAN+rVV10", "program": "dft", "energy_above_hull_meV_per_atom": 8, "magnetic_order": "none"}, "notes_on_the_results": {"notes": ["By Löwdin's projections, Sb's valence shell holds 1.79 s and 2.48 p electrons, of which the p orbital along the axis of Vzz holds 0.85 electrons, and the two across it 0.82 each on average. These counts move charge from anions to cations, so they compare only between sites with like neighbours, and to about 0.03 electron. In our tests an imbalance of under 0.2 electron followed the gradient poorly. In a few test crystals an s electron was worth about −19 mm/s of shift, and a p electron +1."]}, "run_times": {"this_property": ["r²SCAN+rVV10 single point with electric field gradients, 2 runs (16 atoms): 19 s (216 k-points) and 31 s (440 k-points) on 16 vCPUs (AMD EPYC).", "r²SCAN+rVV10 single point (16 atoms, 216 k-points): 31 s on 16 vCPUs (AMD EPYC).", "Together these used 22 vCPU-minutes."]}}